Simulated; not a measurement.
{"formula": "CuAuGe", "space_group": "P4/nmm", "property": "electric field gradients and quadrupole couplings", "method": {"name": "r²SCAN", "program": "dft", "known_error": "These runs use's own PAW data, which differ from the ground state's."}, "notes": ["The gradients are for atoms at rest. Vzz is the tensor's principal value of largest size. A coupling is the size of eQVzz/h, for the isotope's tabulated quadrupole moment Q (Stone, IAEA, INDC(NDS)-0833, 2021).", "Spin–orbit coupling is left out, which can move the gradients at and beside Au. In our tests it moved some heavy elements' by next to nothing, and Bi's in Bi₂Se₃ by over half."], "caution": "Some of these results are doubtful; see the notes after them.", "values": {"sites": {"Cu": {"Vzz_1e21_V_per_m2": 0.09, "asymmetry": 0.0, "isotope": "63Cu", "quadrupole_coupling_size_MHz": 0.49, "highest_NQR_line_MHz": 0.245}, "Au": {"Vzz_1e21_V_per_m2": -8.1, "asymmetry": 0.0, "Vzz_axis": "along c (towards a neighbouring Ge)", "isotope": "197Au", "quadrupole_coupling_size_MHz": 107, "highest_NQR_line_MHz": 53.6}, "Ge": {"Vzz_1e21_V_per_m2": -4.51, "asymmetry": 0.0, "isotope": "73Ge", "quadrupole_coupling_size_MHz": 21.4, "highest_NQR_line_MHz": 3.57}}}, "structure": {"origin_choice": 2, "cell": {"a": 3.929, "c": 6.203}, "sites": [["Cu", "2a", 0.75, 0.25, 0], ["Au", "2c", 0.25, 0.25, 0.296], ["Ge", "2c", 0.25, 0.25, 0.7139]], "relaxed_in": "r²SCAN", "starting_structure": "a calculated one from the Alexandria database"}, "ground_state": {"method": "r²SCAN", "program": "dft", "energy_above_hull_meV_per_atom": 113, "magnetic_order": "none"}, "notes_on_the_results": {"notes": ["By Löwdin's projections in the DFT code, Au's d orbitals hold 9.62 electrons, and dxy + dx²−y² − (dxz + dyz)/2 − dz² is −0.01, with z along the axis of Vzz. These counts move charge from anions to cations, so they compare only between sites with like neighbours, and to about 0.03 electron. A positive imbalance makes Vzz more positive, but uneven p orbitals, which aren't counted, often outweigh it.", "The gradient at Au is less sure than the known error says. Those of linear gold(I) were 11 to 38% too small, and those of square-planar gold(III) up to 1.9 mm/s off, most of all where the measured one is near zero.", "At Cu and Ge, a coarser mesh of k-points may change the gradient by up to a quarter, or by 0.04 × 10²¹ V/m² where it is small."]}, "run_times": {"this_property": ["r²SCAN single point with electric field gradients (6 atoms, 4,050 k-points): 1.7 min on 4 vCPUs (Intel Xeon).", "r²SCAN single point with electric field gradients on a coarser k-mesh as a check (6 atoms, 1,792 k-points): 25 s on 4 vCPUs (Intel Xeon).", "r²SCAN single point (6 atoms, 968 k-points): 15 s on 4 vCPUs (AMD EPYC).", "Together these used 9.5 vCPU-minutes."]}}